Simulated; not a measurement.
{"material": "GaN with Ca on 33.3% of the cation sites and Ta on 16.7% of the cation sites, stress-free", "wanted": "its permittivity, stiffness and piezoelectric constants", "series": ["GaN with 16 X on cation sites and 8 Ta on cation sites, in a cell of 48 formula units, stress-free: the element X changes", "GaN with 16 Ca on cation sites and 8 X on cation sites, in a cell of 48 formula units, stress-free: the element X changes", "GaN with 2n Ca on cation sites and n Ta on cation sites, in a cell of 48 formula units, stress-free: the number n changes"], "method": "Plane-wave PAW DFT in our DFT code, at 0 K, in a neutral periodic cell of 48 formula units, Ga24Ca16Ta8N48, with a smooth cutoff centred at 570 eV (510 in HSE06). Structures were searched with the learned potential PET-MAD, and relaxed on the forces of r²SCAN+rVV10. The cations are in one fixed quasi-random arrangement. The cell's a and c are relaxed, and it keeps its hexagonal shape. Values in r²SCAN, PBEsol, LDA and HSE06 are each relaxed again in that functional, on its own lattice. Gaps are between the last filled and the first empty level on four k-points that include Γ, after a search for lower electronic states. Optical permittivities and Born charges are by perturbation theory, on k-points that our DFT code refines. The ions' harmonic response, the stiffness and the Berry phases are by finite differences on a shifted 2×2×2 k-mesh, and in HSE06 on those four points.", "definitions": "Permittivities are relative and at fixed strain, stiffnesses are at fixed field, and piezoelectric constants are the proper ones. All are those of one domain, with no part from moving walls, hopping defects or a change of phase. Axis 3 is c, from a cation to the anion that it bonds along c, and the tensors are averaged about it. d33f = e33/C33 and e31f = e31 − e33·C13/C33 are a clamped film's, kt² = e33²/(e33² + ε₀·ε33·C33), and the sound speed is the longitudinal one at open circuit. The effective polar frequency is that at which one vibration with all the Born charges' strength would give the ions' part of the permittivity. The shifts are means along axis 3, for a field or a strain along it, and linearity is tested only there. Coordinations are Hoppe's effective ones.", "known_errors": ["Mean errors of r²SCAN+rVV10 against measurements at room temperature, with marks that were set beforehand: undoped wurtzites' stiffness, 5% on 15 values (mark 10%); undoped wurtzites' piezoelectric constants, 17% on 6 values (mark 20%); undoped wurtzites' static permittivity, 8% on 5 values (mark 15%); d33 in wurtzite alloys other than AlScN, 57% on 4 values (mark 30%), which misses; their gain in d33, 37% on 6 changes with doping (mark 50%); wurtzites' optical permittivity, 12% on 11 values (mark 10%) and 37% on 5 changes with doping (mark 50%), which misses.", "For GaN alone, the sizes were off by these amounts: static permittivity +0 to +1% (2 values); stiffness −2 to +5% (5 values); optical permittivity +1% (1 value).", "Most alloys' measured values are films' or resonators', and laboratories differ by up to about half, so that error may not all be the method's. Strained films, GaN's piezoelectric constants and hosts other than AlN, GaN and ZnO weren't checked against measurements.", "Against denser k-meshes, in three alloys, the semilocal permittivities, stiffnesses and e33 moved by 0.2% at most, and the shears' e by under 2%.", "In 8 polar cells VASP, along our DFT code's patterns of shifts, differed on average by 12.6% in the ions' part of ε33, 1.2% in e33 and 0.3% in C33.", "In 12 nitride alloys, the standard deviation between two or three quasi-random arrangements was 0 to 8% in e33, 1 to 12% in d33f and 0 to 5% in ε33."], "doubts": ["Some of these results are doubtful; see the notes after them."], "phases": {"wurtzite": {"static_permittivity_33": {"r²SCAN+rVV10": 14.33, "r²SCAN": 15.49, "PBEsol": 15.38, "LDA": 15.06, "HSE06": 16.42}, "static_permittivity_11": {"r²SCAN+rVV10": 12.99, "r²SCAN": 12.54, "PBEsol": 13.35, "LDA": 13.53, "HSE06": 11.97}, "optical_permittivity_33": {"r²SCAN+rVV10": 5.93, "r²SCAN": 5.81, "PBEsol": 6.52, "LDA": 6.64, "HSE06": 5.29}, "optical_permittivity_11": {"r²SCAN+rVV10": 5.84, "r²SCAN": 5.76, "PBEsol": 6.4, "LDA": 6.45, "HSE06": 5.3}, "e33_C_per_m2": {"r²SCAN+rVV10": 1.36, "r²SCAN": 0.75, "PBEsol": 1.19, "LDA": 1.85, "HSE06": -0.15}, "e31_C_per_m2": {"r²SCAN+rVV10": -0.2, "r²SCAN": -0.28, "PBEsol": -0.31, "LDA": -0.41, "HSE06": -0.41}, "e15_C_per_m2": {"r²SCAN+rVV10": -0.33, "r²SCAN": -0.22, "PBEsol": -0.29, "LDA": -0.37, "HSE06": -0.19}, "d33_pm_per_V": {"r²SCAN+rVV10": 25.9, "r²SCAN": 14.8, "PBEsol": 23.5, "LDA": 29.1, "HSE06": 1.8}, "d31_pm_per_V": {"r²SCAN+rVV10": -8.5, "r²SCAN": -5.6, "PBEsol": -8.1, "LDA": -10.3, "HSE06": -2.2}, "d15_pm_per_V": {"r²SCAN+rVV10": -7.5, "r²SCAN": -4.9, "PBEsol": -6.7, "LDA": -7.0, "HSE06": -4.4}, "d33f_pm_per_V": {"r²SCAN+rVV10": 14.7, "r²SCAN": 7.35, "PBEsol": 12.26, "LDA": 14.26, "HSE06": -1.77}, "e31f_C_per_m2": {"r²SCAN+rVV10": -1.1, "r²SCAN": -0.78, "PBEsol": -1.14, "LDA": -1.74, "HSE06": -0.29}, "thickness_coupling_kt2_percent": {"r²SCAN+rVV10": 13.6, "r²SCAN": 3.9, "PBEsol": 9.7, "LDA": 16.5, "HSE06": 0.2}, "C33_GPa": {"r²SCAN+rVV10": 92, "r²SCAN": 102, "PBEsol": 97, "LDA": 129, "HSE06": 84}, "C11_GPa": {"r²SCAN+rVV10": 138, "r²SCAN": 153, "PBEsol": 153, "LDA": 193, "HSE06": 158}, "C12_GPa": {"r²SCAN+rVV10": 71, "r²SCAN": 79, "PBEsol": 82, "LDA": 108, "HSE06": 76}, "C13_GPa": {"r²SCAN+rVV10": 61, "r²SCAN": 68, "PBEsol": 68, "LDA": 93, "HSE06": 66}, "C44_GPa": {"r²SCAN+rVV10": 44, "r²SCAN": 45, "PBEsol": 43, "LDA": 54, "HSE06": 43}, "sound_speed_along_c_km_per_s": {"r²SCAN+rVV10": 4.38, "r²SCAN": 4.41, "PBEsol": 4.41, "LDA": 5.16, "HSE06": 3.92}, "gap_eV": {"r²SCAN+rVV10": 1.31, "r²SCAN": 1.29, "PBEsol": 0.97, "LDA": 1.36, "HSE06": 2.03}, "lattice_constants_A": {"r²SCAN+rVV10": [3.464, 5.309], "r²SCAN": [3.473, 5.359], "PBEsol": [3.461, 5.329], "LDA": [3.413, 5.219], "HSE06": [3.468, 5.405]}, "what_explains_them_in_r²SCAN+rVV10": {"c_over_a": 1.533, "mean_u": 0.39, "least_and_most_buckling_of_a_column_A": [0.2, 0.89], "volume_per_cation_site_A3": 27.59, "density_g_per_cm3": 5.56, "by_element": {"Ga": {"coordination": 3.6, "bond_A": 1.952, "bader_charge_e": 1.6, "born_charge_11_33_e": [2.78, 2.77], "shift_against_N_pm_per_MV_per_cm": 0.45, "shift_against_N_pm_per_percent_of_strain": 0.43}, "Ta": {"coordination": 3.9, "bond_A": 1.956, "bader_charge_e": 2.46, "born_charge_11_33_e": [3.92, 3.87], "shift_against_N_pm_per_MV_per_cm": 0.32, "shift_against_N_pm_per_percent_of_strain": 1.18}, "Ca": {"coordination": 3.9, "bond_A": 2.299, "bader_charge_e": 1.45, "born_charge_11_33_e": [2.17, 2.32], "shift_against_N_pm_per_MV_per_cm": 0.54, "shift_against_N_pm_per_percent_of_strain": 2.46}, "N": {"coordination": 3.1, "bond_A": 1.991, "bader_charge_e": -1.69, "born_charge_11_33_e": [-2.77, -2.8]}}, "largest_shear_stress_that_the_held_shape_leaves_GPa": 1.1, "effective_polar_frequency_11_33_per_cm": [421, 389], "ions'_part_of_the_permittivity_33": {"linear": 8.4, "between fields of ±1 MV/cm": 8.41}, "with_the_ions_clamped": {"e33_C_per_m2": -0.63, "C33_GPa": 316}, "ions'_part_of_e33_C_per_m2": {"linear": 1.98, "between strains of ±0.5%": 1.97}}}}, "changes": {"from": "GaN, stress-free", "the wurtzite phase's static permittivity along c": {"r²SCAN+rVV10": 3.79, "r²SCAN": 4.86, "PBEsol": 4.19, "LDA": 4.36, "HSE06": 6.14, "methods_agree_on_the_sign": "yes"}, "the wurtzite phase's e33, in C/m²": {"r²SCAN+rVV10": 0.57, "r²SCAN": 0.02, "PBEsol": 0.44, "LDA": 1.04, "HSE06": -0.92, "methods_agree_on_the_sign": "no"}, "the wurtzite phase's d33 with its plane clamped, in pm/V": {"r²SCAN+rVV10": 12.74, "r²SCAN": 5.53, "PBEsol": 10.3, "LDA": 12.28, "HSE06": -3.69, "methods_agree_on_the_sign": "no"}, "the wurtzite phase's thickness coupling kt², in %": {"r²SCAN+rVV10": 12.0, "r²SCAN": 2.5, "PBEsol": 8.2, "LDA": 14.8, "HSE06": -1.4, "methods_agree_on_the_sign": "no"}, "the wurtzite phase's C33, in GPa": {"r²SCAN+rVV10": -312, "r²SCAN": -297, "PBEsol": -285, "LDA": -280, "HSE06": -317, "methods_agree_on_the_sign": "yes"}}, "r²SCAN+rVV10_structure_of_the_wurtzite_phase": {"cell_A": [[10.393, 0.0, 0.0], [0.0, 12.001, 0.0], [0.0, 0.0, 10.618]], "fractional_positions": {"Ga": "0.9871 0.0076 0.9844; 0.1521 0.2408 0.9921; 0.9953 0.0018 0.5039; 0.1601 0.2577 0.4982; 0.9957 0.1699 0.7511; 0.1472 0.4113 0.7685; 0.0003 0.6685 0.2710; 0.9891 0.4638 0.5168; 0.9529 0.6362 0.7315; 0.3440 0.1730 0.2655; 0.5135 0.4265 0.2674; 0.5045 0.2598 0.5032; 0.5133 0.9264 0.2785; 0.5059 0.9646 0.7594; 0.8284 0.2403 0.9831; 0.6723 0.0045 0.5078; 0.8336 0.2503 0.5070; 0.6725 0.1681 0.7531; 0.8246 0.3976 0.7584; 0.6663 0.4909 0.9898; 0.8307 0.9203 0.2720; 0.6889 0.4832 0.5059; 0.8358 0.7422 0.4972; 0.6789 0.6332 0.7548", "Ta": "0.9959 0.1590 0.2496; 0.1645 0.7613 0.4889; 0.1701 0.9307 0.7508; 0.3236 0.1807 0.7385; 0.3440 0.6745 0.2686; 0.3160 0.6587 0.7576; 0.6679 0.1667 0.2605; 0.6760 0.6702 0.2538", "Ca": "0.1549 0.4180 0.2252; 0.9834 0.5098 0.9686; 0.1533 0.7558 0.0069; 0.1685 0.9303 0.2373; 0.3441 0.0136 0.0054; 0.5045 0.2593 0.9931; 0.3416 0.0106 0.4802; 0.4952 0.4360 0.7389; 0.3250 0.4984 0.0061; 0.5208 0.7335 0.9619; 0.3200 0.4868 0.4888; 0.5284 0.7444 0.5257; 0.6770 0.9924 0.0050; 0.8341 0.4233 0.2299; 0.8648 0.7412 0.0017; 0.8335 0.9070 0.7367", "N": "0.9724 0.0097 0.1962; 0.1639 0.2097 0.1824; 0.9968 0.1588 0.4370; 0.1304 0.4011 0.4372; 0.0252 0.0169 0.6853; 0.1542 0.2513 0.6863; 0.9940 0.1653 0.9377; 0.1506 0.3906 0.9496; 0.9923 0.5420 0.1776; 0.1774 0.7393 0.2364; 0.0041 0.6742 0.4602; 0.1425 0.9150 0.4501; 0.9847 0.4754 0.6998; 0.2004 0.7816 0.6710; 0.0299 0.6781 0.8739; 0.1540 0.9412 0.9289; 0.3657 0.0155 0.2319; 0.5123 0.2550 0.2200; 0.3321 0.2052 0.4456; 0.5302 0.4121 0.4501; 0.3272 0.0178 0.7057; 0.4953 0.2358 0.6881; 0.3113 0.1856 0.9128; 0.5084 0.4341 0.9478; 0.3549 0.5164 0.2397; 0.5106 0.7577 0.2255; 0.3287 0.6830 0.4491; 0.5306 0.9222 0.4553; 0.2824 0.5053 0.7102; 0.4963 0.6743 0.7235; 0.3203 0.6729 0.9323; 0.4999 0.9153 0.9178; 0.6722 0.0078 0.2277; 0.8307 0.2265 0.1900; 0.6744 0.1704 0.4458; 0.8365 0.4006 0.4475; 0.6559 0.0198 0.6852; 0.8358 0.2396 0.6893; 0.6807 0.1659 0.9300; 0.8136 0.3925 0.9444; 0.6494 0.5214 0.1881; 0.8355 0.7619 0.2277; 0.6959 0.6412 0.4292; 0.8368 0.9200 0.4605; 0.6966 0.4868 0.6830; 0.8115 0.7232 0.6716; 0.7093 0.6348 0.9312; 0.8567 0.9164 0.9438"}}, "notes_on_the_results": {"doubts": ["The wurtzite phase's softest strain has a modulus of 11 GPa in r²SCAN+rVV10, 28 GPa in r²SCAN, 30 GPa in PBEsol, 40 GPa in LDA and 28 GPa in HSE06, so the constants d that involve it are uncertain.", "The methods disagree widely on the wurtzite phase's d33 with its plane clamped, in pm/V: from -1.77 to 14.7."]}, "run_times": ["one phase's search with PET-MAD, and its r²SCAN+rVV10 relaxations in our DFT code, 2 runs (96 atoms): 339 to 611 s each on 8 vCPUs (AMD EPYC).", "r²SCAN+rVV10 relaxations and responses to fields and strains, for 1 phase, in our DFT code (96 atoms): 185 s on one H200.", "the phases relaxed again in r²SCAN, in our DFT code, with steps from PET-MAD (96 atoms): 113 s on 8 vCPUs (AMD EPYC).", "r²SCAN relaxations and responses to fields and strains, for 1 phase, in our DFT code (96 atoms): 122 s on one H200.", "the phases relaxed again in PBEsol, in our DFT code, with steps from PET-MAD (96 atoms): 70 s on 8 vCPUs (AMD EPYC).", "PBEsol relaxations and responses to fields and strains, for 1 phase, in our DFT code (96 atoms): 99 s on one H200.", "the phases relaxed again in LDA, in our DFT code, with steps from PET-MAD (96 atoms): 164 s on 8 vCPUs (AMD EPYC).", "LDA relaxations and responses to fields and strains, for 1 phase, in our DFT code (96 atoms): 83 s on one H200.", "HSE06 relaxations and responses to fields and strains, for 1 phase, in our DFT code (96 atoms): 320 s on one H200."]}